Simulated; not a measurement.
{"formula": "CaAuZn", "space_group": "Imm2", "property": "Mössbauer parameters", "of": {"nucleus": "197Au"}, "method": {"name": "r²SCAN", "program": "dft", "known_error": "Those of linear gold(I) were 11 to 38% too small, and those of square-planar gold(III) up to 1.9 mm/s off, most of all where the measured one is near zero."}, "notes": ["Spin–orbit coupling is left out, which can move the gradients at and beside Au. In our tests it moved some heavy elements' by next to nothing, and Bi's in Bi₂Se₃ by over half.", "The line was fitted to shifts from −1.47 to +2.45 mm/s, so one outside that range may be further off."], "caution": "The crystal's structure or ground state is in some doubt; see the notes after the results.", "structure": {"cell": {"a": 4.447, "b": 7.481, "c": 7.732}, "sites": [["Ca", "2a", 0, 0, 0], ["Ca", "2b", 0, 0.5, 0.0868], ["Au", "4d", 0, 0.2169, 0.3848], ["Zn", "4d", 0, 0.3131, 0.7123]], "relaxed_in": "r²SCAN", "starting_structure": "a calculated one from the Open Quantum Materials Database"}, "values": {"sites": {"Au": {"isomer_shift_mm_per_s": null, "quadrupole_splitting_mm_per_s": 1.64, "Vzz_1e21_V_per_m2": 15.4, "asymmetry": 0.1, "Vzz_axis": "at 85° to its shortest bond (to Zn)"}}}, "ground_state": {"method": "r²SCAN", "program": "dft", "energy_above_hull_meV_per_atom": 21, "magnetic_order": "none"}, "notes_on_the_results": {"notes": ["The parameters are for atoms at rest. Velocities are for the γ ray of 77.3 keV. The splitting has the sign of eQVzz, for the ground level's tabulated quadrupole moment Q of +547 mb (Stone, IAEA, INDC(NDS)-0833, 2021).", "At Au the isomer shift comes out as +5.56 mm/s.", "By Löwdin's projections in the DFT code, Au's d orbitals hold 9.74 electrons, and dxy + dx²−y² − (dxz + dyz)/2 − dz² is −0.01, with z along the axis of Vzz. These counts move charge from anions to cations, so they compare only between sites with like neighbours, and to about 0.03 electron. A positive imbalance makes Vzz more positive, but uneven p orbitals, which aren't counted, often outweigh it.", "The isomer shift is against a source in Pt, from the density at the nucleus by a straight line that is fitted to the measured shifts of 12 sites. It misses those by nearly a fifth of their range, so the shift isn't given as a value.", "The remaining notes are on the crystal's structure and ground state.", "The crystal lies 21 meV per atom above another structure of this formula, one built by analogy with a form of CaAuCd, in space group Pnma."]}, "run_times": {"this_property": ["r²SCAN single point with electric field gradients (6 atoms, 3,072 k-points): 3.0 min on 4 vCPUs (Intel Xeon).", "r²SCAN single point with electric field gradients on a coarser k-mesh as a check (6 atoms, 1,440 k-points): 62 s on 4 vCPUs (Intel Xeon).", "r²SCAN single point (6 atoms, 768 k-points): 27 s on 4 vCPUs (AMD EPYC).", "Together these used 18 vCPU-minutes."]}}